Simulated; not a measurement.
{"formula": "Mn3GaVSe8", "space_group": "R3m", "property": "lattice thermal conductivity", "of": {"temperature_K": 300}, "method": {"name": "the phonons' Boltzmann equation with three-phonon, four-phonon and isotope scattering but none by electrons or spins, and wave-like tunnelling between branches, on forces from r²SCAN", "program": "The DFT code, phono3py 4.13 and FourPhonon 1.3, with our own scripts for the force constants", "known_error": "In our test on six metals, against the lattice's part in published calculations that have the electrons' scattering, three came within 15% and three were about 2 to 4 times too high, and four carbides and nitrides that we checked for their high values were 4 to 9 times too high."}, "notes": ["The crystal is taken as perfectly ordered, and any mixing of its elements on one kind of site, as in a solid solution, would usually lower the conductivity, and greatly if their masses differ widely.", "The conductivity is a mean over directions, for the perfect lattice as it is at 0 K, whether or not that survives to this temperature.", "The force constants were fitted to the forces in 54 randomly displaced supercells, without the long-range forces of Born charges, which need a gap.", "The forces are those of the antiferromagnetic state that was calculated, at 0 K. Heat that the spins carry is left out, and so is their scattering of phonons. That scattering would lower the lattice's part, above all where the spins are disordered.", "In r²SCAN the crystal has no gap, or one of under 0.1 eV. Heat that electrons carry, which is most of a good metal's, is left out, and so is their scattering of phonons. In our test, InAs, InSb and black phosphorus, whose calculated gaps are under 0.1 eV, came within 13% of their measured conductivities. Cu, TiC and θ-TaN came within 15% of the lattice's part in published calculations that have that scattering, but W was 4 times as high. Al was about 2 to 3.5 times as high as published even without it. TiN, HfN, TaC and NbC, which were checked for their high values, were 4 to 9 times as high as published lattice parts.", "The strongest bonds set the cubic forces' share, which says little of a loosely held atom.", "The carriers' medians are weighted by the heat that each mode carries, and that of the free path needn't be the product of the other two. These medians follow whichever modes still carry the heat, so more scattering can raise them.", "Branches are counted from the lowest at each wavevector.", "The phonons' mesh has 729 wavevectors, and a listed mode's share of the heat is that of all its equivalent wavevectors together. The modes nearest Γ also stand for the longer waves that the mesh misses, so their shares, and those of the lowest frequencies, depend on the mesh.", "Tunnelling between branches is in the conductivity, and is left out of the shares of the heat and of the medians.", "An element's sites are numbered in the order in which the structure lists them.", "The heat capacity and the diffusivity too are the vibrations' alone.", "The supercells' electrons are smeared by 0.2 eV, which weakens any anomaly that comes from the Fermi surface.", "Wavevectors q are in the reciprocal axes of the conventional cell.", "The remaining notes are on the crystal's structure and ground state.", "Without a U, r²SCAN can turn an insulating sulfide or selenide with moments into a metal, as r²SCAN did GaV₄S₈ in our tests, though most such metals had no gap in HSE06 either.", "r²SCAN can give a metal moments that are too large, or that the real one lacks, and can choose the wrong order."], "caution": "Some of these results are doubtful; see the notes after them.", "values": {"conductivity_W_per_m_K": 1.9, "conductivity_by_axis_W_per_m_K": {"a": 1.9, "b": 1.9, "c": 1.8}, "isotopically_pure_conductivity_W_per_m_K": 1.9, "conductivity_in_100_nm_grains_W_per_m_K": 1.2, "conductivity_by_axis_within_one_100_nm_grain_W_per_m_K": {"a": 1.1, "b": 1.1, "c": 1.2}, "frequency_below_which_heat_is_carried_in_100_nm_grains_cm-1": {"50%": 38, "90%": 92}, "percent_of_heat_by_the_lowest_three_branches_in_100_nm_grains": 83, "lattice_thermal_diffusivity_mm2_per_s": 1.0, "isochoric_heat_capacity_MJ_per_m3_K": 1.77, "heat_carriers": {"median_free_path_nm": 50, "median_speed_km_per_s": 2.2, "median_lifetime_ps": 19, "percent_of_heat_capacity_that_carries_half_the_heat": 0.33}, "frequency_below_which_heat_is_carried_cm-1": {"50%": 29, "90%": 63}, "percent_of_heat_by_frequency_cm-1": {"0 to 20": 21, "20 to 30": 32, "30 to 40": 16, "40 to 50": 14, "50 to 60": 7, "60 to 70": 2, "70 to 80": 1, "80 to 90": 1, "90 to 100": 2, "over 100": 5}, "percent_of_heat_by_branch": {"1": 19, "2": 36, "3": 35, "4": 1, "5": 1, "6": 0, "7 to 39": 8}, "modes_that_carry_the_most_heat": [{"branch": 3, "at": "q = (1/9, 0, 0)", "equivalent_wavevectors": 6, "frequency_cm-1": 23, "speed_km_per_s": 3.9, "lifetime_ps": 70, "percent_of_heat": 13.0}, {"branch": 2, "at": "q = (1/9, 0, 0)", "equivalent_wavevectors": 6, "frequency_cm-1": 13, "speed_km_per_s": 2.2, "lifetime_ps": 99, "percent_of_heat": 5.5}, {"branch": 2, "at": "q = (1/9, 0, 1/3)", "equivalent_wavevectors": 6, "frequency_cm-1": 19, "speed_km_per_s": 2.3, "lifetime_ps": 67, "percent_of_heat": 4.0}, {"branch": 3, "at": "q = (0, 0, 1/3)", "equivalent_wavevectors": 2, "frequency_cm-1": 24, "speed_km_per_s": 3.9, "lifetime_ps": 47, "percent_of_heat": 3.5}, {"branch": 2, "at": "q = (0, 1/9, 1/3)", "equivalent_wavevectors": 6, "frequency_cm-1": 19, "speed_km_per_s": 2.3, "lifetime_ps": 57, "percent_of_heat": 3.4}, {"branch": 3, "at": "q = (1/9, 0, 1/3)", "equivalent_wavevectors": 6, "frequency_cm-1": 32, "speed_km_per_s": 3.6, "lifetime_ps": 22, "percent_of_heat": 3.1}, {"branch": 1, "at": "q = (0, 1/9, 1/3)", "equivalent_wavevectors": 6, "frequency_cm-1": 19, "speed_km_per_s": 2.2, "lifetime_ps": 52, "percent_of_heat": 2.7}, {"branch": 1, "at": "q = (1/9, 0, 0)", "equivalent_wavevectors": 6, "frequency_cm-1": 10, "speed_km_per_s": 1.9, "lifetime_ps": 63, "percent_of_heat": 2.6}], "heat_capacity_weighted_anharmonic_linewidth_percent_of_frequency": 3.0, "cubic_forces_at_classical_thermal_displacements_percent_of_harmonic": 22, "four_phonon_percent_of_heat_carrying_phonons_scattering": 5, "tunnelling_percent_of_conductivity": 10}, "structure": {"cell": {"a": 7.429, "c": 18.204}, "sites": [["Mn", "9b", 0.157, 0.843, 0], ["Ga", "3a", 0, 0, 0.5405], ["V", "3a", 0, 0, 0.156], ["Se", "3a", 0, 0, 0.4062], ["Se", "3a", 0, 0, 0.9204], ["Se", "9b", 0.1553, 0.8447, 0.2512], ["Se", "9b", 0.1744, 0.8256, 0.7457]], "relaxed_in": "r²SCAN", "starting_structure": "a calculated one, made by putting other elements into a structure from the Materials Project or the Crystallography Open Database and relaxing it with the learned potential PET-OMat"}, "ground_state": {"method": "r²SCAN", "program": "dft", "energy_above_hull_meV_per_atom": 39, "magnetic_order": "antiferromagnetic"}, "notes_on_the_results": {"notes": ["Its phonons live so long that scattering by electrons, which is left out, may well dominate. So the conductivity may be several times too high, and fall too fast with temperature.", "The conductivity would be 4% higher without four-phonon scattering, and unchanged in the relaxation-time approximation.", "Our own correction for the longest sound waves, which phono3py's mesh samples poorly, gives 16% of the conductivity.", "The grains' walls are taken to scatter every phonon. The conductivity in grains includes 0.18 W/(m K) of tunnelling, which was calculated again with the walls' scattering added to the modes' widths. The values by axis within one grain include tunnelling.", "Tunnelling isn't calculated again for the mean values without four-phonon scattering and with one isotope of each element, but is held at 0.18 W/(m K).", "By the fitted force constants, the lowest optical mode at Γ is 72 cm⁻¹, moving the atoms mostly perpendicular to c, with 65% of its kinetic energy on Se (41% on Se4 and 19% on Se3), 18% on Ga and 15% on Mn; and the lowest mode of the waves that double the cell, at q = (1/2, 0, 1/2), is 35 cm⁻¹, moving the atoms mostly perpendicular to c, with 66% of its kinetic energy on Se (32% on Se4 and 22% on Se3), 15% on V and 13% on Mn. Under 40 cm⁻¹ the fit can be off by tens of cm⁻¹, and can hide a weak instability. A mode can be low because its atoms are heavy, so these shares needn't show which atom is held most loosely.", "A separate calculation of its harmonic spectrum, by frozen waves, found no imaginary mode at its own wavevectors.", "The remaining notes are on the crystal's structure and ground state.", "The crystal's relaxation moved far from the starting structure."]}, "run_times": {"this_property": ["Drawing of randomly displaced supercells: 2 s on 4 vCPUs (AMD EPYC).", "r²SCAN single point, 58 runs (spin-polarised): from 76 s (78 atoms, 2×2×2 k-mesh) to 9.3 min (130 atoms, 18 k-points) on 16 vCPUs (AMD EPYC), summing to 4.1 h.", "phono3py and FourPhonon, phonon Boltzmann transport with three-phonon scattering and randomly sampled four-phonon processes, after a fit of force constants to given forces (13 atoms, 729 three-phonon q-points): 3.8 min on 16 vCPUs (AMD EPYC).", "Together these used 66 vCPU-hours."]}}